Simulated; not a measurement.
{"formula": "CuHgInTe3", "space_group": "Cm", "property": "electric field gradients and quadrupole couplings", "method": {"name": "r²SCAN+rVV10", "program": "dft", "known_error": "These runs use's own PAW data, which differ from the ground state's."}, "notes": ["The gradients are for atoms at rest. Vzz is the tensor's principal value of largest size. A coupling is the size of eQVzz/h, for the isotope's tabulated quadrupole moment Q (Stone, IAEA, INDC(NDS)-0833, 2021). A site's number counts its element's sites in the structure's order.", "Spin–orbit coupling is left out, which can move the gradients at and beside Hg, In and Te. In our tests it moved some heavy elements' by next to nothing, and Bi's in Bi₂Se₃ by over half.", "We haven't compared a gradient at Hg with measurement, so the known error doesn't cover it.", "The remaining notes are on the crystal's structure and ground state.", "r²SCAN+rVV10 puts Cu's and Ag's filled d levels too high, so such a compound's gap is typically 0.6 to 1.1 eV too narrow, and can close."], "caution": "Some of these results are doubtful; see the notes after them.", "structure": {"cell": {"a": 14.804, "b": 4.452, "c": 6.318, "beta": 115.28}, "sites": [["Cu", "2a", 0, 0, 0], ["Hg", "2a", 0.3405, 0, 0.324], ["In", "2a", 0.6625, 0, 0.6391], ["Te", "2a", 0.1544, 0, 0.9096], ["Te", "2a", 0.5006, 0, 0.2007], ["Te", "2a", 0.8449, 0, 0.605]], "relaxed_in": "r²SCAN+rVV10", "starting_structure": "a calculated one, made by putting other elements into a structure from the Materials Project or the Crystallography Open Database and relaxing it with the learned potential PET-OMat"}, "values": {"sites": {"Cu": {"Vzz_1e21_V_per_m2": 1.36, "asymmetry": 0.93, "isotope": "63Cu", "quadrupole_coupling_size_MHz": 7.25, "highest_NQR_line_MHz": 4.11}, "Hg": {"Vzz_1e21_V_per_m2": -8.21, "asymmetry": 0.63, "Vzz_axis": "at 15° to its shortest bond (to Te)", "isotope": "201Hg", "quadrupole_coupling_size_MHz": 76.8, "highest_NQR_line_MHz": 40.9}, "In": {"Vzz_1e21_V_per_m2": -4.42, "asymmetry": 0.77, "isotope": "115In", "quadrupole_coupling_size_MHz": 82.5, "highest_NQR_line_MHz": 13.1}, "Te1": {"Vzz_1e21_V_per_m2": -17.1, "asymmetry": 0.41}, "Te2": {"Vzz_1e21_V_per_m2": -24.7, "asymmetry": 0.73}, "Te3": {"Vzz_1e21_V_per_m2": 15.9, "asymmetry": 0.84}}}, "ground_state": {"method": "r²SCAN+rVV10", "program": "dft", "energy_above_hull_meV_per_atom": 4, "magnetic_order": "none"}, "notes_on_the_results": {"notes": ["At Cu, In, Te1, Te2 and Te3, a coarser mesh of k-points may change the gradient by up to a quarter, or by 0.04 × 10²¹ V/m² where it is small.", "Where the asymmetry is near 1, Vzz's sign and axis say little."]}, "run_times": {"this_property": ["r²SCAN+rVV10 single point with electric field gradients (6 atoms, 1,944 k-points): 2.5 min on 16 vCPUs (Intel Xeon).", "r²SCAN+rVV10 single point with electric field gradients on a coarser k-mesh as a check (6 atoms, 960 k-points): 79 s on 4 vCPUs (Intel Xeon).", "Together these used 45 vCPU-minutes."]}}